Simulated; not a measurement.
{"formula": "Cs3Bi2PuS6", "space_group": "C2/m", "property": "relaxed structure and formation energy", "method": {"name": "r²SCAN+rVV10", "program": "dft", "known_error": "On compounds of Pa to Cm in our tests, with or without rVV10, it missed over 50 measured formation enthalpies by 0.07 to 0.08 eV per atom and 147 volumes by 2.2% on average."}, "notes": ["A learned potential took the relaxation's first steps, and DFT finished it. No distortion of lower symmetry was looked for, except any that an order of spins or orbitals brings, so the crystal may be unstable against one.", "The values with spin–orbit coupling rest on a further run, with no atom moved and the spins started along c. All the others leave it out. With Pa to Cm we haven't tested the coupling's effect on the formation energy against measurement, and it can differ much between functionals and between programs.", "The hull is built from a list of measured and predicted phases of these elements, in the same method. Most of those were relaxed by a learned potential and then loosely by DFT, which in a few left the potential's cell as it was.", "In our tests the cohesive energies of Th to Cm missed by up to 1 eV per atom.", "Without spin–orbit coupling, which lowers free atoms of Tl, Pb, Bi and Po, the cohesive energy is too high.", "The density takes Pu's mass number as 244.", "A label such as Cs1 counts that element's sites, in the structure's order.", "Our list of phases has no other structure of this formula, so none was compared.", "A partly filled 5f shell has several states in r²SCAN, and a calculation can end in one that is up to 0.1 eV per atom above the lowest, with another gap and another ranking of the magnetic orders.", "The moments on plutonium are the spins alone, without the orbital moment, which opposes the spin and is usually as large or larger. The real moments on plutonium, and their order, may be quite different, or they may vanish. With five 5f electrons plutonium's real moment is about 1 μB at most, and with six it is zero, so a larger spin here doesn't mean a larger real moment.", "Plutonium has no stable isotope, so this crystal is radioactive.", "Its two gaps alone don't show whether spin–orbit coupling has inverted the bands.", "With spin–orbit coupling a gap in r²SCAN+rVV10 is usually too narrow, unless the bands are inverted, so it needn't be nearer the real one than the gap without.", "r²SCAN+rVV10 can choose the wrong magnetic order, or give one to a crystal that really has none."], "caution": "Some of these results are doubtful; see the notes after them.", "values": {"formation_energy_eV_per_atom": -1.28, "energy_above_hull_meV_per_atom": 0, "cohesive_energy_eV_per_atom": 3.75, "band_gap_eV": 1.01, "gap_is_direct": true, "least_direct_gap_eV": 1.01, "density_g_per_cm3": 5.74, "volume_Å3_per_atom": 30.18, "magnetic_order": "ferromagnetic", "kind_of_order_is_decided_in_this_method": false, "net_moment_μB_per_formula_unit": 5.0, "formation_energy_with_spin_orbit_eV_per_atom": -1.213, "band_gap_with_spin_orbit_eV": 0.51, "dimensions_of_bonding": 3, "is_polar": false, "nearest_neighbours_Å": {"Pu–S": 2.82, "Bi–S": 2.85, "Cs–S": 3.46}, "neighbours": {"Cs1": "6 S (4 at 3.46 and 2 at 3.47 Å)", "Cs2": "6 S at 3.47 Å", "Bi": "6 S at 2.85 Å [BiS₆ octahedron, angles 85 to 95°]", "Pu": "6 S (4 at 2.82 and 2 at 2.85 Å) [PuS₆ octahedron, angles 86 to 94°]", "S1": "1 Pu at 2.85 Å, 2 Bi at 2.85 Å and 3 Cs at 3.47 Å", "S2": "1 Pu at 2.82 Å, 2 Bi at 2.85 Å and 3 Cs (1 at 3.46 and 2 at 3.47 Å)"}, "lowest_mixture_of_other_formulas": [{"formula": "CsBiS2", "space_group": "R-3m", "share_of_atoms": 0.667, "formation_energy_eV_per_atom": -0.935, "structure_is_by_analogy": true}, {"formula": "CsPuS2", "space_group": "R-3m", "share_of_atoms": 0.333, "formation_energy_eV_per_atom": -1.953, "structure_is_by_analogy": true}], "energy_above_that_mixture_meV_per_atom": -5}, "structure": {"cell": {"a": 7.235, "b": 12.5, "c": 8.368, "beta": 106.82}, "sites": [["Cs", "2a", 0, 0, 0], ["Cs", "4g", 0, 0.3311, 0], ["Bi", "4h", 0, 0.1665, 0.5], ["Pu", "2d", 0, 0.5, 0.5], ["S", "4i", 0.2318, 0, 0.6905], ["S", "8j", 0.2283, 0.3349, 0.6881]], "relaxed_in": "r²SCAN+rVV10", "before_relaxation": {"source": "a calculated one from the Alexandria database", "space_group": "C2/m", "cell": {"a": 7.33, "b": 12.698, "c": 8.394, "beta": 106.91}, "sites": [["Cs", "2a", 0, 0, 0], ["Cs", "4g", 0, 0.3307, 0], ["Bi", "4h", 0, 0.1664, 0.5], ["Pu", "2d", 0, 0.5, 0.5], ["S", "4i", 0.234, 0, 0.6871], ["S", "8j", 0.226, 0.3358, 0.686]]}}, "notes_on_the_results": {"notes": ["Another state ties with parallel spins, which are shown by convention.", "Through its 6 S, Bi shares edges with 3 Bi and 3 Pu. Through its 6 S, Pu shares edges with 6 Bi. That count leaves out Cs.", "The formation energy is relative to bcc Cs, rhombohedral Bi, distorted δ-Pu (not its usual form, antiferromagnetic in r²SCAN+rVV10, unlike the real metal) and orthorhombic S₈.", "The magnetic order is undecided, since the lowest states are too close to rank with confidence.", "The magnetic order is in doubt, since the runs that ranked the orders may have filled the orbitals differently.", "The band gap is direct, at the zone-boundary point k = (0.5, 0.5, 0). Both edges of the gap belong to the majority spin. The valence bands are as high at the zone-boundary point k = (0.5, 0.5, −0.5), to within 0.01 eV. r²SCAN puts the filled 5f levels of plutonium too high and the empty ones too low, so the real gap may be much wider than r²SCAN's. Here k is in the reciprocal axes of the conventional cell.", "A run with spin–orbit coupling can settle in several states, so it was started both afresh and from the saved density of a run without the coupling. The start from the density gives the values with the coupling, since it ended 14 meV per Pu atom below the fresh start, which had a gap of 0.44 eV. These starts can't rule out a still lower state. Each run that read the density was on the DFT code, and its time includes a repeat of the run that saved it."]}, "run_times": {"relaxation_and_ground_state": ["The learned potential PET-OMat, first guess at the structure, which DFT may not use (12 atoms): 9 s on 4 vCPUs (AMD EPYC).", "r²SCAN+rVV10 single point, 6 runs (12 atoms, spin-polarised): from 88 s (30 k-points, light settings) to 3.9 min (30 k-points) on 4 vCPUs (Intel Xeon), summing to 15 min.", "r²SCAN+rVV10 single point, 7 runs (spin-polarised): from 39 s (24 atoms, 12 k-points, light settings) to 3.5 min (24 atoms, 64 k-points) on 16 vCPUs, summing to 13 min.", "r²SCAN+rVV10 single point, 2 runs (24 atoms, 64 k-points, spin-polarised): 4.7 to 5.7 min each on 32 vCPUs (Intel Xeon).", "r²SCAN+rVV10 relaxation, 3 runs (spin-polarised): from 4.0 min (24 atoms, 64 k-points, 5 steps) to 5.8 min (24 atoms, 18 k-points, 2 steps) on 16 vCPUs, summing to 14 min.", "r²SCAN+rVV10 relaxation, 2 runs (24 atoms, spin-polarised): 3.5 min (18 k-points, 2 steps) and 20 min (64 k-points, 5 steps) on 32 vCPUs (Intel Xeon).", "r²SCAN+rVV10 single point with band energies, 3 runs (12 atoms, spin-polarised): from 29 s (3×3×3 k-mesh, bands at 17 k-points) to 90 s (100 k-points, bands at 43 k-points) on 16 vCPUs, summing to 2.7 min.", "r²SCAN+rVV10+SOC single point with band energies, 2 runs (12 atoms, 3×3×3 k-mesh): 2.6 min (bands at 17 k-points) and 7.7 min (with a search for the band edges over many further k-points) on 16 vCPUs (Intel Xeon).", "r²SCAN+rVV10+SOC single point with band energies, 2 runs (12 atoms, 3×3×3 k-mesh): 13 min (bands at 17 k-points) and 23 min (with a search for the band edges over many further k-points) on 4 vCPUs (Intel Xeon).", "Together these used 32 vCPU-hours."]}}